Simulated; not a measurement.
{"series": "A molecule parts over two of the surface's atoms (the proton's relay: none; the surface: chlorinated monoclinic HfO₂(-111), with 2.3 terminal Cl and 6.9 bridging Cl per nm²; the site: 2; the cation's halogens: Cl₂; the atoms to which its halves are drawn: Hf and O)", "what_changes": "the etchant", "about": "These values are gathered from the members' own records, and the series may have further members that aren't given here. A pair of members is compared in the methods that have both. The methods disagree on it if two put it in opposite orders, each by more than any stated margin, and it's otherwise too close to tell if one is within that margin. Signs are counted likewise. A percentage is null where the mean size is within the margin. Agreement between methods doesn't show that they're right.", "quantities": [{"quantity": "the barrier from the lowest earlier minimum on the surface to the saddle, in eV", "methods_and_checks": ["Plane-wave PAW DFT on slabs in the DFT code, with no zero-point terms. A learned potential proposed the structures, r²SCAN+rVV10 converged them, and any other method is a single point on those. This sort of step hasn't been checked against measurements. Where 17 saddles from the same search were set against experiments, mostly for small molecules on silicon and metals, r²SCAN+rVV10's energy from the gas was off by 0.38 eV on average (70% of their mean size), and too low in 16. RPBE has no dispersion term, so can put a state that dispersion binds, as it does a large adsorbed molecule, far too high. The methods' agreement is therefore also counted without it."], "members": [{"member": "HCl", "note": "Its own record lists a doubt. Its path leads to *HfCl₂–Cl + H (on 1 O), in a form 1.01 eV above the lowest product found in r²SCAN+rVV10. The barrier to that one wasn't calculated.", "r²SCAN+rVV10": 2.16, "HSE06-D3(BJ)": 2.17, "rev-vdW-DF2": 2.2, "RPBE": 2.97, "ωB97M-V": 2.29}, {"member": "HF", "note": "Its own record lists a doubt. Its path leads to *HfCl₂–F + H (on 1 O), in a form 2.24 eV above the lowest product found in r²SCAN+rVV10. The barrier to that one wasn't calculated.", "r²SCAN+rVV10": 1.37, "HSE06-D3(BJ)": 1.49, "rev-vdW-DF2": 1.48, "RPBE": 2.0, "ωB97M-V": 1.51}], "agreement": {"margin": 0.03, "all methods but RPBE": {"on_each_member's_sign": {"agree": 2, "disagree": 0}, "on_each_pair's_order": {"agree": 1, "disagree": 0}}, "all methods": {"on_each_member's_sign": {"agree": 2, "disagree": 0}, "on_each_pair's_order": {"agree": 1, "disagree": 0}}, "HSE06-D3(BJ) against r²SCAN+rVV10": {"on_each_member's_sign": {"agree": 2, "disagree": 0}, "on_each_pair's_order": {"agree": 1, "disagree": 0}, "mean_difference": 0.065, "mean_absolute_difference_as_percent_of_the_mean_size": 3.7, "mean_absolute_difference_in_changes_between_members_as_percent_of_their_mean_size": 13.9}, "rev-vdW-DF2 against r²SCAN+rVV10": {"on_each_member's_sign": {"agree": 2, "disagree": 0}, "on_each_pair's_order": {"agree": 1, "disagree": 0}, "mean_difference": 0.075, "mean_absolute_difference_as_percent_of_the_mean_size": 4.2, "mean_absolute_difference_in_changes_between_members_as_percent_of_their_mean_size": 8.9}, "ωB97M-V against r²SCAN+rVV10": {"on_each_member's_sign": {"agree": 2, "disagree": 0}, "on_each_pair's_order": {"agree": 1, "disagree": 0}, "mean_difference": 0.135, "mean_absolute_difference_as_percent_of_the_mean_size": 7.6, "mean_absolute_difference_in_changes_between_members_as_percent_of_their_mean_size": 1.3}, "RPBE against r²SCAN+rVV10": {"on_each_member's_sign": {"agree": 2, "disagree": 0}, "on_each_pair's_order": {"agree": 1, "disagree": 0}, "mean_difference": 0.72, "mean_absolute_difference_as_percent_of_the_mean_size": 40.8, "mean_absolute_difference_in_changes_between_members_as_percent_of_their_mean_size": 22.8}}}, {"quantity": "the largest rise on the whole way from the reactants to the products, any desorption included, in eV", "methods_and_checks": ["Plane-wave PAW DFT on slabs in the DFT code, with no zero-point terms. A learned potential proposed the structures, r²SCAN+rVV10 converged them, and any other method is a single point on those. This sort of step hasn't been checked against measurements. Where 17 saddles from the same search were set against experiments, mostly for small molecules on silicon and metals, r²SCAN+rVV10's energy from the gas was off by 0.38 eV on average (70% of their mean size), and too low in 16. RPBE has no dispersion term, so can put a state that dispersion binds, as it does a large adsorbed molecule, far too high. The methods' agreement is therefore also counted without it."], "members": [{"member": "HCl", "note": "Its own record lists a doubt. Its path leads to *HfCl₂–Cl + H (on 1 O), in a form 1.01 eV above the lowest product found in r²SCAN+rVV10. The barrier to that one wasn't calculated.", "r²SCAN+rVV10": 2.16, "HSE06-D3(BJ)": 2.17, "rev-vdW-DF2": 2.2, "RPBE": 3.01, "ωB97M-V": 2.29}, {"member": "HF", "note": "Its own record lists a doubt. Its path leads to *HfCl₂–F + H (on 1 O), in a form 2.24 eV above the lowest product found in r²SCAN+rVV10. The barrier to that one wasn't calculated.", "r²SCAN+rVV10": 1.37, "HSE06-D3(BJ)": 1.49, "rev-vdW-DF2": 1.48, "RPBE": 2.0, "ωB97M-V": 1.51}], "agreement": {"margin": 0.03, "all methods but RPBE": {"on_each_member's_sign": {"agree": 2, "disagree": 0}, "on_each_pair's_order": {"agree": 1, "disagree": 0}}, "all methods": {"on_each_member's_sign": {"agree": 2, "disagree": 0}, "on_each_pair's_order": {"agree": 1, "disagree": 0}}, "HSE06-D3(BJ) against r²SCAN+rVV10": {"on_each_member's_sign": {"agree": 2, "disagree": 0}, "on_each_pair's_order": {"agree": 1, "disagree": 0}, "mean_difference": 0.065, "mean_absolute_difference_as_percent_of_the_mean_size": 3.7, "mean_absolute_difference_in_changes_between_members_as_percent_of_their_mean_size": 13.9}, "rev-vdW-DF2 against r²SCAN+rVV10": {"on_each_member's_sign": {"agree": 2, "disagree": 0}, "on_each_pair's_order": {"agree": 1, "disagree": 0}, "mean_difference": 0.075, "mean_absolute_difference_as_percent_of_the_mean_size": 4.2, "mean_absolute_difference_in_changes_between_members_as_percent_of_their_mean_size": 8.9}, "ωB97M-V against r²SCAN+rVV10": {"on_each_member's_sign": {"agree": 2, "disagree": 0}, "on_each_pair's_order": {"agree": 1, "disagree": 0}, "mean_difference": 0.135, "mean_absolute_difference_as_percent_of_the_mean_size": 7.6, "mean_absolute_difference_in_changes_between_members_as_percent_of_their_mean_size": 1.3}, "RPBE against r²SCAN+rVV10": {"on_each_member's_sign": {"agree": 2, "disagree": 0}, "on_each_pair's_order": {"agree": 1, "disagree": 0}, "mean_difference": 0.74, "mean_absolute_difference_as_percent_of_the_mean_size": 41.9, "mean_absolute_difference_in_changes_between_members_as_percent_of_their_mean_size": 27.8}}}, {"quantity": "the saddle's energy from the gas, in eV", "methods_and_checks": ["Plane-wave PAW DFT on slabs in the DFT code, with no zero-point terms. A learned potential proposed the structures, r²SCAN+rVV10 converged them, and any other method is a single point on those. This sort of step hasn't been checked against measurements. Where 17 saddles from the same search were set against experiments, mostly for small molecules on silicon and metals, r²SCAN+rVV10's energy from the gas was off by 0.38 eV on average (70% of their mean size), and too low in 16. RPBE has no dispersion term, so can put a state that dispersion binds, as it does a large adsorbed molecule, far too high. The methods' agreement is therefore also counted without it."], "members": [{"member": "HCl", "note": "Its own record lists a doubt. Its path leads to *HfCl₂–Cl + H (on 1 O), in a form 1.01 eV above the lowest product found in r²SCAN+rVV10. The barrier to that one wasn't calculated.", "r²SCAN+rVV10": 1.88, "HSE06-D3(BJ)": 1.85, "rev-vdW-DF2": 1.94, "RPBE": 3.01, "ωB97M-V": 2.02}, {"member": "HF", "note": "Its own record lists a doubt. Its path leads to *HfCl₂–F + H (on 1 O), in a form 2.24 eV above the lowest product found in r²SCAN+rVV10. The barrier to that one wasn't calculated.", "r²SCAN+rVV10": 1.0, "HSE06-D3(BJ)": 1.16, "rev-vdW-DF2": 1.16, "RPBE": 1.95, "ωB97M-V": 1.17}], "agreement": {"margin": 0.03, "all methods but RPBE": {"on_each_member's_sign": {"agree": 2, "disagree": 0}, "on_each_pair's_order": {"agree": 1, "disagree": 0}}, "all methods": {"on_each_member's_sign": {"agree": 2, "disagree": 0}, "on_each_pair's_order": {"agree": 1, "disagree": 0}}, "HSE06-D3(BJ) against r²SCAN+rVV10": {"on_each_member's_sign": {"agree": 2, "disagree": 0}, "on_each_pair's_order": {"agree": 1, "disagree": 0}, "mean_difference": 0.065, "mean_absolute_difference_as_percent_of_the_mean_size": 6.6, "mean_absolute_difference_in_changes_between_members_as_percent_of_their_mean_size": 21.6}, "rev-vdW-DF2 against r²SCAN+rVV10": {"on_each_member's_sign": {"agree": 2, "disagree": 0}, "on_each_pair's_order": {"agree": 1, "disagree": 0}, "mean_difference": 0.11, "mean_absolute_difference_as_percent_of_the_mean_size": 7.6, "mean_absolute_difference_in_changes_between_members_as_percent_of_their_mean_size": 11.4}, "ωB97M-V against r²SCAN+rVV10": {"on_each_member's_sign": {"agree": 2, "disagree": 0}, "on_each_pair's_order": {"agree": 1, "disagree": 0}, "mean_difference": 0.155, "mean_absolute_difference_as_percent_of_the_mean_size": 10.8, "mean_absolute_difference_in_changes_between_members_as_percent_of_their_mean_size": 3.4}, "RPBE against r²SCAN+rVV10": {"on_each_member's_sign": {"agree": 2, "disagree": 0}, "on_each_pair's_order": {"agree": 1, "disagree": 0}, "mean_difference": 1.04, "mean_absolute_difference_as_percent_of_the_mean_size": 72.2, "mean_absolute_difference_in_changes_between_members_as_percent_of_their_mean_size": 20.5}}}, {"quantity": "the adsorption energy, in eV", "methods_and_checks": ["Plane-wave PAW DFT on slabs in the DFT code, with no zero-point terms. A learned potential proposed the structures, r²SCAN+rVV10 converged them, and any other method is a single point on those. This sort of step hasn't been checked against measurements. Where 17 saddles from the same search were set against experiments, mostly for small molecules on silicon and metals, r²SCAN+rVV10's energy from the gas was off by 0.38 eV on average (70% of their mean size), and too low in 16. RPBE has no dispersion term, so can put a state that dispersion binds, as it does a large adsorbed molecule, far too high. The methods' agreement is therefore also counted without it."], "members": [{"member": "HCl", "note": "Its own record lists a doubt.", "r²SCAN+rVV10": -0.28, "HSE06-D3(BJ)": -0.32, "rev-vdW-DF2": -0.26, "RPBE": 0.04, "ωB97M-V": -0.28}, {"member": "HF", "note": "Its own record lists a doubt.", "r²SCAN+rVV10": -0.38, "HSE06-D3(BJ)": -0.33, "rev-vdW-DF2": -0.32, "RPBE": -0.05, "ωB97M-V": -0.34}], "agreement": {"margin": 0.03, "all methods but RPBE": {"on_each_member's_sign": {"agree": 2, "disagree": 0}, "on_each_pair's_order": {"agree": 0, "disagree": 0, "too_close_to_tell": 1}}, "all methods": {"on_each_member's_sign": {"agree": 1, "disagree": 1}, "on_each_pair's_order": {"agree": 0, "disagree": 0, "too_close_to_tell": 1}}, "HSE06-D3(BJ) against r²SCAN+rVV10": {"on_each_member's_sign": {"agree": 2, "disagree": 0}, "on_each_pair's_order": {"agree": 0, "disagree": 0, "too_close_to_tell": 1}, "mean_difference": 0.005, "mean_absolute_difference_as_percent_of_the_mean_size": 13.6, "mean_absolute_difference_in_changes_between_members_as_percent_of_their_mean_size": 90.0}, "rev-vdW-DF2 against r²SCAN+rVV10": {"on_each_member's_sign": {"agree": 2, "disagree": 0}, "on_each_pair's_order": {"agree": 1, "disagree": 0}, "mean_difference": 0.04, "mean_absolute_difference_as_percent_of_the_mean_size": 12.1, "mean_absolute_difference_in_changes_between_members_as_percent_of_their_mean_size": 40.0}, "ωB97M-V against r²SCAN+rVV10": {"on_each_member's_sign": {"agree": 2, "disagree": 0}, "on_each_pair's_order": {"agree": 1, "disagree": 0}, "mean_difference": 0.02, "mean_absolute_difference_as_percent_of_the_mean_size": 6.1, "mean_absolute_difference_in_changes_between_members_as_percent_of_their_mean_size": 40.0}, "RPBE against r²SCAN+rVV10": {"on_each_member's_sign": {"agree": 1, "disagree": 1}, "on_each_pair's_order": {"agree": 1, "disagree": 0}, "mean_difference": 0.325, "mean_absolute_difference_as_percent_of_the_mean_size": 98.5, "mean_absolute_difference_in_changes_between_members_as_percent_of_their_mean_size": 10.0}}}, {"quantity": "the reaction energy, in eV", "methods_and_checks": ["Plane-wave PAW DFT on slabs in the DFT code, with no zero-point terms. A learned potential proposed the structures, r²SCAN+rVV10 converged them, and any other method is a single point on those. This sort of step hasn't been checked against measurements. Where 17 saddles from the same search were set against experiments, mostly for small molecules on silicon and metals, r²SCAN+rVV10's energy from the gas was off by 0.38 eV on average (70% of their mean size), and too low in 16. RPBE has no dispersion term, so can put a state that dispersion binds, as it does a large adsorbed molecule, far too high. The methods' agreement is therefore also counted without it."]}]}